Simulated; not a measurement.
{"formula": "HfCrGe", "space_group": "P-62m", "property": "magnetic moments under pressure", "method": {"name": "r²SCAN, from cells of slightly less and more volume with the shape and atoms relaxed, at 0 K", "program": "dft", "known_error": "In our tests of r²SCAN on three strongly magnetic metals, the net moment's fall with pressure was within 12% of the measured one in two of them, but three times too small in YFe₂, and in 29 crystals whose d ln m/d ln V was 1 or more, another meta-GGA found no magnetic order in half, and typically differed by a factor of two in the rest."}, "notes": ["r²SCAN can give V, Cr or Mn moments that are too large, or that the real metal lacks, and may then make it far too soft. In one test, on ten metals in which a third or more of the atoms were of those elements and had at least 1 μB, three bulk moduli were 24 to 43% below the measured ones, and the rest within 18%.", "The values leave out spin–orbit coupling.", "The remaining notes are on the crystal's structure and ground state.", "r²SCAN puts the magnetic metals Cr, Fe and Co too low in energy beside many of their compounds, so one that has been made can seem unstable, most of all where that element is among its competing phases.", "r²SCAN can give a metal moments that are too large, or that the real one lacks, and can choose the wrong order."], "caution": "The crystal's structure or ground state is in some doubt; see the notes after the results.", "structure": {"cell": {"a": 6.774, "c": 3.711}, "sites": [["Hf", "3f", 0.4104, 0, 0], ["Cr", "3g", 0.7555, 0, 0.5], ["Ge", "1a", 0, 0, 0], ["Ge", "2d", "1/3", "2/3", 0.5]], "relaxed_in": "r²SCAN", "starting_structure": "a calculated one from the Alexandria database"}, "values": {"log_moment_slope_with_log_volume": 1.71, "hydrostatic_bulk_modulus_GPa": 133}, "ground_state": {"method": "r²SCAN", "program": "dft", "energy_above_hull_meV_per_atom": 40, "magnetic_order": "ferromagnetic"}, "notes_on_the_results": {"notes": ["With 2% less and more volume (steps of 0.02 in ln V), and the shape and atoms relaxed, in the same magnetic order, the pressure changes by +2.72 and −2.58 GPa, which is a bulk modulus of 133 GPa. Each 1% of volume changes a by 0.27% and c by 0.46%.", "The integral of the spin density's size, which is 1.09 μB per atom, changes by −3.66% when squeezed and by +3.19% when stretched, so d ln m/d ln V is 1.71. The net moment changes by −0.074 and +0.054 μB per formula unit.", "The remaining notes are on the crystal's structure and ground state.", "The crystal lies 40 meV per atom above another structure of this formula, one from our own calculations in space group I4/mmm."]}, "run_times": {"this_property": ["r²SCAN relaxation in a fixed cell, 5 runs (9 atoms, 832 k-points, spin-polarised): from 18 s (1 step) to 34 s (4 steps) on 16 vCPUs (AMD EPYC), summing to 2.1 min."]}}